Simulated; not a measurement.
{"formula": "RaCe2CoS5", "space_group": "I4/mcm", "property": "magnetic ground state among collinear orders", "method": {"name": "r²SCAN", "program": "dft", "known_error": "On compounds of Ce, Yb and the actinides in our tests, it told rightly whether a magnet has a net moment or is an antiferromagnet in 29 of 41, and gave moments to 30 of 43 that have no magnetic order."}, "notes": ["The moments are spins alone, and a site's is that within a sphere whose radius is about 0.4 of its atom's shortest bond.", "A label such as S2 counts that element's sites, in the structure's order.", "The values with spin–orbit coupling rest on a further run, with no atom moved and the spins started along c. All the others leave it out. A small change in Ce's spin doesn't show that the coupling matters little.", "Nearly all the compounds of Ra from which the hull is built are copies of like elements' compounds, so a missing competing phase is likelier than usual.", "r²SCAN leaves the 4f electron of trivalent Ce at the Fermi level, which can make an insulator a metal. A partly filled 4f shell has several states in r²SCAN, and a calculation can end in one that is up to 0.1 eV per atom above the lowest.", "Beside the open 4f shell of trivalent Ce, Eu or Yb, the gap in r²SCAN usually opens at the 4f levels, and was 4 to 8 times too narrow in our tests on five oxides.", "The moment on Ce is the spin alone, without the orbital moment, which opposes the spin and is usually larger."], "caution": "Some of these results are doubtful; see the notes after them.", "structure": {"cell": {"a": 7.945, "c": 13.654}, "sites": [["Ra", "4a", 0, 0, 0.25], ["Ce", "8h", 0.164, 0.664, 0], ["Co", "4b", 0, 0.5, 0.25], ["S", "4c", 0, 0, 0], ["S", "16l", 0.1449, 0.6449, 0.3654]], "relaxed_in": "r²SCAN", "starting_structure": "a guess, made by putting other elements into another crystal's structure, with its cell estimated from like compounds, by learned potentials and a fit to DFT's volumes"}, "values": {"magnetic_order": "antiferromagnetic", "kind_of_order_is_decided_in_this_method": true, "net_moment_μB_per_formula_unit": 0.0, "site_moments_μB": {"Ce": [0.96, -0.96], "Co": [2.26, -2.26], "S2": [0.06, -0.06]}, "with_spin_orbit": {"sizes_of_spin_moments_μB": {"Ce": 0.95, "Co": 2.25}}, "without_it_on_the_same_k_points": {"sizes_of_spin_moments_μB": {"Ce": 0.96, "Co": 2.26}}, "list_of_orders": [{"order": "the ground state's order (spins opposed in none of the Co–Co pairs at 5.62 Å, all at 6.83 Å and all of the Ce–Ce pairs at 3.70 Å)", "energy_meV_per_magnetic_atom": -1.3}, {"order": "spins opposed in all of the Co–Co pairs at 5.62 Å, none at 6.83 Å and none of the Ce–Ce pairs at 3.70 Å", "energy_meV_per_magnetic_atom": -0.5}, {"order": "parallel spins", "energy_meV_per_magnetic_atom": 0}, {"order": "Ce opposed to Co", "energy_meV_per_magnetic_atom": 43}]}, "ground_state": {"method": "r²SCAN", "program": "dft", "energy_above_hull_meV_per_atom": 0}, "notes_on_the_results": {"notes": ["By their coarse meshes of k-points, the list's energies can be several meV off.", "Co spins are parallel out to 5.62 Å, and opposed in all of the Co–Co pairs at 6.83 Å and in none at 7.95 Å. Ce spins are opposed in all of the Ce–Ce pairs at 3.69 Å and in half at 4.20 Å.", "This is the lowest state found from 15 collinear starts. The list's distances and energies, per Ce or Co atom, are from rougher runs with fewer k-points, on the structure relaxed from parallel spins. With the two compared states relaxed and with the full k-points, this state lies 55 meV per Ce or Co atom below parallel spins. The list leaves out further states, from +1.1 up.", "In its magnetic order, a distortion shifts atoms by up to 0.03 Å, which is averaged out in the structure that is given. Before that averaging, Ce has 8 S at 2.82 to 3.09 Å.", "The ground state's band edges weren't searched for again with spin–orbit coupling, so its gap with that may be too wide."]}}